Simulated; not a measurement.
{"formula": "Cu2MnAlSe4", "space_group": "I-4", "property": "surface energy and work function", "of": {"face": "(1 0 1)", "terminations": ["half a plane of Cu, with Se at 0.61 Å and Mn at 1.25 Å beneath it as cut", "half a plane of Cu, with Se at 0.68 Å beneath it as cut"]}, "method": {"name": "r²SCAN on a slab", "program": "dft", "known_error": "In our r²SCAN tests on four faces of Fe and Ni, work functions were 0.25 to 1.0 eV too low, and Fe's mean surface energy matched measurement; other magnets' are untested."}, "notes": ["The slab was started in the crystal's magnetic order, and no other was tried at the face.", "The surface stress is rough: in our test on one face of a metal, it went from 0.8 to 1.9 N/m with the mesh and the thickness.", "The moments are sizes, for each element's outermost atoms, however deep those lie. Each is within a sphere whose radius is about 0.4 of its atom's shortest bond, so a change in that bond at the face changes the value by that alone.", "The cut leaves half of one plane on each side, and a face that ends in a whole plane can have very different values.", "The cut breaks 8.5 Cu–Se (2.41 Å) and 2.8 Mn–Se (2.49 Å) bonds per nm², for the two new faces together.", "The slab's two sides differ, so its energy and stress are their means, and any pair of numbers is in the order of the terminations.", "The slab is bare and stoichiometric. A learned potential (PET-OMat) chose its cut and starting positions, from which r²SCAN relaxed it, with its middle held. A reconstruction may have been missed, and no other thickness was tried.", "The remaining notes are on the crystal's structure and ground state.", "Without a U, r²SCAN can turn an insulating sulfide or selenide with moments into a metal, as r²SCAN did GaV₄S₈ in our tests, though most such metals had no gap in HSE06 either.", "r²SCAN can give a metal moments that are too large, or that the real one lacks, and can choose the wrong order."], "caution": "Some of these results are doubtful; see the notes after them.", "structure": {"cell": {"a": 5.587, "c": 11.284}, "sites": [["Cu", "2a", 0, 0, 0], ["Cu", "2c", 0, 0.5, 0.25], ["Mn", "2b", 0, 0, 0.5], ["Al", "2d", 0, 0.5, 0.75], ["Se", "8g", 0.2437, 0.2426, 0.1282]], "relaxed_in": "r²SCAN", "starting_structure": "a calculated one, made by putting other elements into a structure from the Materials Project or the Crystallography Open Database and relaxing it with the learned potential PET-OMat", "slab": {"atoms": 48, "thickness_A": 15.0, "surface_cell": {"a": 6.89, "b": 10.48, "gamma": 103.0}}}, "values": {"mean_surface_energy_J_per_m2": 0.55, "work_function_eV": [5.46, 5.81], "mean_tensile_surface_stress_averaged_over_directions_N_per_m": 0.0, "outer_atoms_move_out_from_slab_middle_A": [{"Cu": -1.05}, {"Cu": -1.17}], "moment_within_spheres_of_topmost_atoms_μB": [{"Mn": 4.17}, {"Mn": 4.09}], "their_moment_within_spheres_in_the_crystal_μB": [{"Mn": 4.12}, {"Mn": 4.12}]}, "ground_state": {"method": "r²SCAN", "program": "dft", "energy_above_hull_meV_per_atom": 8, "magnetic_order": "ferromagnetic"}, "notes_on_the_results": {"notes": ["Relaxing forms new Cu–Cu bonds of 2.66 Å.", "It moves Cu atoms by up to 1.3 Å, so the values are of a face that has rearranged, and may no longer end as it was cut.", "Another cut of this face gives 0.52 J/m², as the mean of its two sides.", "The remaining notes are on the crystal's structure and ground state.", "The Mn ions lie on a symmetry axis and, by a rough count from the net moment, may have their d level partly filled. Uniform strains that split it led to no clearly lower state, but no run started from a Jahn–Teller distortion that alternates from ion to ion. So r²SCAN could have missed a gap that needs such a distortion, or an order of the orbitals or charges."]}, "run_times": {"this_property": ["The learned potential PET-OMat, first guess at the structure, which DFT may not use (8 atoms): 13 s on 4 vCPUs (AMD EPYC).", "The learned potential PET-OMat, screening and relaxations of candidate slabs, 3 runs (at most 96 atoms): from 49 s (1 face) to 4.3 min (14 faces) on 16 vCPUs, summing to 6.0 min.", "r²SCAN relaxation in a fixed cell, 4 runs (spin-polarised, cell with vacuum): from 2.7 min (24 atoms, 36 k-points, 6 steps) to 5.4 min (48 atoms, 24 k-points, 6 steps) on 16 vCPUs (AMD EPYC), summing to 16 min.", "r²SCAN single point, 8 runs (spin-polarised): from 50 s (8 atoms, 1,088 k-points) to 5.8 min (48 atoms, 48 k-points, cell with vacuum) on 16 vCPUs (AMD EPYC), summing to 21 min.", "Together these used 12 vCPU-hours.", "These runs were for 4 cuts of its faces together."]}}